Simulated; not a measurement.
{"series": "Ions by the loss of SiH3 from Si(SiH3)X3, in the gas", "what_changes": "the ligand X", "about": "These values are gathered from the members' own records, and the series may have further members that aren't given here. A pair of members is compared in the methods that have both. The methods disagree on it if two put it in opposite orders, each by more than any stated margin, and it's otherwise too close to tell if one is within that margin. Signs are counted likewise. A percentage is null where the mean size is within the margin. Agreement between methods doesn't show that they're right.", "quantities": [{"quantity": "the threshold at 0 K of dissociative ionisation, in eV", "methods_and_checks": ["A threshold is the least energy that an electron has to bring for the parts at rest, with no barrier or resonance calculated, and a negative one means that the step gives out energy. Single points in PySCF, in a triple-zeta basis with diffuse functions (quadruple zeta for CCSD(T)), on ωB97X-D3(BJ) structures, with a shared spin–orbit shift and, unless the value is vertical, zero-point energy. A member may never have been made. Each ion has the lowest form that any start reached. Other isomers weren't searched for, and may lie lower. The check that follows covers only the members that are marked as within it. On 16 measured thresholds of dissociative ionisation (of halomethanes, three hydrides and three carbonyls), ωB97M-V is off by a mean of 0.25 eV (2.1%), which passes the limit of 3% that was set beforehand, as do its trends."], "members": [{"member": "e⁻ + Si2H6 → SiH3⁺ + SiH3 + 2 e⁻ (X = H)", "ωB97M-V": 11.26, "PBE0-D3(BJ)": 11.38, "r²SCAN-D4": 11.35, "B2GP-PLYP-D3(BJ)": 11.22, "CCSD(T)": 11.32}, {"member": "e⁻ + Si(SiH3)F3 → SiF3⁺ + SiH3 + 2 e⁻ (X = F)", "ωB97M-V": 12.6, "PBE0-D3(BJ)": 12.66, "r²SCAN-D4": 12.52, "B2GP-PLYP-D3(BJ)": 12.6, "CCSD(T)": 12.63}, {"member": "e⁻ + Si(SiH3)Cl3 → SiCl3⁺ + SiH3 + 2 e⁻ (X = Cl)", "ωB97M-V": 11.11, "PBE0-D3(BJ)": 11.15, "r²SCAN-D4": 11.01, "B2GP-PLYP-D3(BJ)": 11.12, "CCSD(T)": 11.16}], "agreement": {"margin": 0.05, "all methods": {"on_each_member's_sign": {"agree": 3, "disagree": 0}, "on_each_pair's_order": {"agree": 3, "disagree": 0}}, "PBE0-D3(BJ) against ωB97M-V": {"on_each_member's_sign": {"agree": 3, "disagree": 0}, "on_each_pair's_order": {"agree": 3, "disagree": 0}, "mean_difference": 0.0733, "mean_absolute_difference_as_percent_of_the_mean_size": 0.6, "mean_absolute_difference_in_changes_between_members_as_percent_of_their_mean_size": 5.4}, "r²SCAN-D4 against ωB97M-V": {"on_each_member's_sign": {"agree": 3, "disagree": 0}, "on_each_pair's_order": {"agree": 3, "disagree": 0}, "mean_difference": -0.03, "mean_absolute_difference_as_percent_of_the_mean_size": 0.8, "mean_absolute_difference_in_changes_between_members_as_percent_of_their_mean_size": 12.8}, "B2GP-PLYP-D3(BJ) against ωB97M-V": {"on_each_member's_sign": {"agree": 3, "disagree": 0}, "on_each_pair's_order": {"agree": 3, "disagree": 0}, "mean_difference": -0.01, "mean_absolute_difference_as_percent_of_the_mean_size": 0.1, "mean_absolute_difference_in_changes_between_members_as_percent_of_their_mean_size": 3.4}, "CCSD(T) against ωB97M-V": {"on_each_member's_sign": {"agree": 3, "disagree": 0}, "on_each_pair's_order": {"agree": 3, "disagree": 0}, "mean_difference": 0.0467, "mean_absolute_difference_as_percent_of_the_mean_size": 0.4, "mean_absolute_difference_in_changes_between_members_as_percent_of_their_mean_size": 2.0}}}, {"quantity": "the threshold at 0 K of dissociative attachment, with the electron on what remains, in eV", "methods_and_checks": ["A threshold is the least energy that an electron has to bring for the parts at rest, with no barrier or resonance calculated, and a negative one means that the step gives out energy. Single points in PySCF, in a triple-zeta basis with diffuse functions (quadruple zeta for CCSD(T)), on ωB97X-D3(BJ) structures, with a shared spin–orbit shift and, unless the value is vertical, zero-point energy. A member may never have been made. Each ion has the lowest form that any start reached. Other isomers weren't searched for, and may lie lower. Thresholds of attachment aren't checked against measurements."], "members": [{"member": "e⁻ + Si2H6 → SiH3⁻ + SiH3 (X = H)", "ωB97M-V": 1.84, "PBE0-D3(BJ)": 1.84, "r²SCAN-D4": 1.74, "B2GP-PLYP-D3(BJ)": 1.96, "CCSD(T)": 1.85}, {"member": "e⁻ + Si(SiH3)F3 → SiF3⁻ + SiH3 (X = F)", "ωB97M-V": 1.06, "PBE0-D3(BJ)": 1.14, "r²SCAN-D4": 1.12, "B2GP-PLYP-D3(BJ)": 1.19, "CCSD(T)": 1.17}, {"member": "e⁻ + Si(SiH3)Cl3 → SiCl3⁻ + SiH3 (X = Cl)", "ωB97M-V": 0.33, "PBE0-D3(BJ)": 0.41, "r²SCAN-D4": 0.34, "B2GP-PLYP-D3(BJ)": 0.44, "CCSD(T)": 0.41}], "agreement": {"margin": 0.05, "all methods": {"on_each_member's_sign": {"agree": 3, "disagree": 0}, "on_each_pair's_order": {"agree": 3, "disagree": 0}}, "PBE0-D3(BJ) against ωB97M-V": {"on_each_member's_sign": {"agree": 3, "disagree": 0}, "on_each_pair's_order": {"agree": 3, "disagree": 0}, "mean_difference": 0.0533, "mean_absolute_difference_as_percent_of_the_mean_size": 5.0, "mean_absolute_difference_in_changes_between_members_as_percent_of_their_mean_size": 5.3}, "r²SCAN-D4 against ωB97M-V": {"on_each_member's_sign": {"agree": 3, "disagree": 0}, "on_each_pair's_order": {"agree": 3, "disagree": 0}, "mean_difference": -0.01, "mean_absolute_difference_as_percent_of_the_mean_size": 5.3, "mean_absolute_difference_in_changes_between_members_as_percent_of_their_mean_size": 10.6}, "B2GP-PLYP-D3(BJ) against ωB97M-V": {"on_each_member's_sign": {"agree": 3, "disagree": 0}, "on_each_pair's_order": {"agree": 3, "disagree": 0}, "mean_difference": 0.12, "mean_absolute_difference_as_percent_of_the_mean_size": 11.1, "mean_absolute_difference_in_changes_between_members_as_percent_of_their_mean_size": 1.3}, "CCSD(T) against ωB97M-V": {"on_each_member's_sign": {"agree": 3, "disagree": 0}, "on_each_pair's_order": {"agree": 3, "disagree": 0}, "mean_difference": 0.0667, "mean_absolute_difference_as_percent_of_the_mean_size": 6.2, "mean_absolute_difference_in_changes_between_members_as_percent_of_their_mean_size": 6.6}}}, {"quantity": "the threshold at 0 K of dissociative attachment, with the electron on what is lost, in eV", "methods_and_checks": ["A threshold is the least energy that an electron has to bring for the parts at rest, with no barrier or resonance calculated, and a negative one means that the step gives out energy. Single points in PySCF, in a triple-zeta basis with diffuse functions (quadruple zeta for CCSD(T)), on ωB97X-D3(BJ) structures, with a shared spin–orbit shift and, unless the value is vertical, zero-point energy. A member may never have been made. Each ion has the lowest form that any start reached. Other isomers weren't searched for, and may lie lower. Thresholds of attachment aren't checked against measurements."], "members": [{"member": "e⁻ + Si(SiH3)F3 → SiF3 + SiH3⁻ (X = F)", "ωB97M-V": 2.15, "PBE0-D3(BJ)": 2.11, "r²SCAN-D4": 2.01, "B2GP-PLYP-D3(BJ)": 2.25, "CCSD(T)": 2.18}, {"member": "e⁻ + Si(SiH3)Cl3 → SiCl3 + SiH3⁻ (X = Cl)", "ωB97M-V": 1.91, "PBE0-D3(BJ)": 1.88, "r²SCAN-D4": 1.76, "B2GP-PLYP-D3(BJ)": 2.04, "CCSD(T)": 1.95}], "agreement": {"margin": 0.05, "all methods": {"on_each_member's_sign": {"agree": 2, "disagree": 0}, "on_each_pair's_order": {"agree": 1, "disagree": 0}}, "PBE0-D3(BJ) against ωB97M-V": {"on_each_member's_sign": {"agree": 2, "disagree": 0}, "on_each_pair's_order": {"agree": 1, "disagree": 0}, "mean_difference": -0.035, "mean_absolute_difference_as_percent_of_the_mean_size": 1.7, "mean_absolute_difference_in_changes_between_members_as_percent_of_their_mean_size": 4.2}, "r²SCAN-D4 against ωB97M-V": {"on_each_member's_sign": {"agree": 2, "disagree": 0}, "on_each_pair's_order": {"agree": 1, "disagree": 0}, "mean_difference": -0.145, "mean_absolute_difference_as_percent_of_the_mean_size": 7.1, "mean_absolute_difference_in_changes_between_members_as_percent_of_their_mean_size": 4.2}, "B2GP-PLYP-D3(BJ) against ωB97M-V": {"on_each_member's_sign": {"agree": 2, "disagree": 0}, "on_each_pair's_order": {"agree": 1, "disagree": 0}, "mean_difference": 0.115, "mean_absolute_difference_as_percent_of_the_mean_size": 5.7, "mean_absolute_difference_in_changes_between_members_as_percent_of_their_mean_size": 12.5}, "CCSD(T) against ωB97M-V": {"on_each_member's_sign": {"agree": 2, "disagree": 0}, "on_each_pair's_order": {"agree": 1, "disagree": 0}, "mean_difference": 0.035, "mean_absolute_difference_as_percent_of_the_mean_size": 1.7, "mean_absolute_difference_in_changes_between_members_as_percent_of_their_mean_size": 4.2}}}]}